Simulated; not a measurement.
{"step": "CH3C(O)CHCHC(CC)CC* → CH2C(O)CHCHC(CC)CC* + H*", "face": "Ru(10-11)", "about": "Part of a network of reactions for the thermal atomic layer deposition of Ru on itself. The slab was cut from the crystal at rev-vdW-DF2's lattice (a = 2.711, c = 4.276 Å), and is 6.5 Å thick, with its lowest 50% of atoms held. In rev-vdW-DF2 its surface energy is 10% above that of the lowest face that was tried, (0001). In rev-vdW-DF2's tests of this slab with Cl, CO and an adatom, a finer k-mesh than the energies' moved an energy of adsorption by up to 0.02 eV (1.0%), a wider cell (where the site was the same) by 0.008 eV (0.4%), and more held layers by 0.09 eV (4.8%), where the percentages are of those energies' mean size.", "method": "Plane-wave PAW DFT in our DFT code. rev-vdW-DF2 made the structures and vibrations, from starts that learned potentials proposed, and r²SCAN+rVV10, optB88-vdW and RPBE are single points on those structures. optB88-vdW is close kin to rev-vdW-DF2, so their agreement shows little, and RPBE has no dispersion, so it binds large fragments too weakly. A star marks what is adsorbed. Each fragment is alone in its cell on a clean face, where a film that grows is crowded and rough. Energies are electronic, with no zero-point energy unless they say so. The slab is Ru96, with its lowest 48 atoms held, in a cell of 1.59 nm² by 22.5 Å, with a dipole correction. Its k-mesh is 2×2 shifted for structures and 2×2 shifted for energies, which are extrapolated from a Gaussian smearing of 0.2 eV. Each energy had a search for lower electronic states. rev-vdW-DF2's also tested for a magnet, and the other methods have spin only where it found one. Wavenumbers are with the slab held still, so by the reduced mass the stretch of a bond to one of its atoms is too low, by up to about half where that atom is much the lighter. Reactants and products are each at their lowest found, and apart, from runs that aren't among those timed here. Atoms count as bonded within 1.22 times the sum of their covalent radii plus 0.1 Å, and hollows of different stacking aren't told apart.", "search": "The learned potential PET-MAD began 18 scans and 40 guesses with the bonds half made, and refined the lowest, which it also tried at 24 other places. Another learned potential climbed from 32 copies of the lowest tops. A second search began from a low pose of CH3C(O)CHCHC(CC)CC* that DFT had relaxed, and DFT also tried pulling that apart. DFT tried 2 of the lowest paths, and a lower one may exist. Moves between sites and conformers are taken to be faster than the step. One calculator jumped between all these structures, which is the likely cause of any warning on its trajectory's energy.", "known_errors": ["Against 15 barriers of small molecules on Ru, Rh, Ir and NiAl, derived from measurements (three are those of functionals that match molecular beams, one of them RPBE), the mean absolute error was 0.41 eV (46% of the mean size) in rev-vdW-DF2, 0.50 (55%) in r²SCAN+rVV10, 0.35 (39%) in optB88-vdW and 0.16 (18%) in RPBE. On average rev-vdW-DF2 put the 7 from the gas 0.56 eV (77%) too low, the 5 splittings on the surface 0.29 eV (31%) too low and the 3 recombinations 0.28 eV (22%) too high. In rev-vdW-DF2, 29 differences between them of over 0.2 eV (0.87 on average) were 58% off, and 86% had the right sign. So rev-vdW-DF2 missed our pass mark (0.2 eV and 25%, with differences under 50% off and 85% right in sign). RPBE met it. Trends between faces are barely tested. No measured case had a halogen, a precursor or a large ligand, or was on Mo or a silicide.", "A random 162 steps were searched again on PET-MAD alone, about three times as hard and from another seed. In rev-vdW-DF2 its top was over 0.1 eV lower (about 14% of a typical barrier) in 24, and that much higher in 11. Only 10 of the lower ones were converged saddles that lead to the products, and those were at most 0.5 eV lower.", "As a test of the program alone, VASP made r²SCAN+rVV10 single points on the same structures for 1099 steps of smaller fragments without spin. Its barriers differed from our DFT code's by a mean 0.004 eV (0.6% of their mean size), and by at most 0.03."], "outcome": "The top is a saddle that was converged on DFT's forces, with a negative curvature along its mode. DFT relaxations from its two sides gave the structures before and after it. Those could stop at 0.05 eV/Å, so either may be a shelf and no true minimum.", "top_above_the_reactants_eV": {"rev-vdW-DF2": 0.6, "r²SCAN+rVV10": 0.55, "optB88-vdW": 0.68, "RPBE": 0.91, "range": "0.36 eV, 53% of their mean size (0.13 eV without RPBE)"}, "reaction_energy_eV": {"rev-vdW-DF2": -0.51, "r²SCAN+rVV10": -0.66, "optB88-vdW": -0.46, "RPBE": -0.28, "range": "0.38 eV, 80% of their mean size (0.20 eV without RPBE)", "signs": "agree"}, "rates": {"about": "By transition-state theory, at kT/h over the highest in free energy of the top and the two sides, with no tunnelling, diffusion or count of equivalent paths. Where two fragments meet, a constant is per site, and is to be multiplied by both coverages. The adsorbate's atoms vibrate harmonically on a rigid slab, with imaginary modes and those under 50 cm⁻¹ raised to that, which understates the entropy of what is loosely bound.", "°C": [200, 300, 400], "forward": {"rev-vdW-DF2_zero_point_change_to_the_top_eV": -0.15, "rev-vdW-DF2_prefactor_over_the_top_at_300_°C_per_s": "4.2e+12", "log10_rate_constant_per_s": {"rev-vdW-DF2": [7.8, 8.7, 9.3], "r²SCAN+rVV10": [8.3, 9.1, 9.7], "optB88-vdW": [6.9, 7.9, 8.7], "RPBE": [4.5, 5.9, 7.0], "range": [3.8, 3.2, 2.7], "range_without_RPBE": [1.4, 1.2, 1.0]}}, "backward": {"rev-vdW-DF2_zero_point_change_to_the_top_eV": -0.05, "rev-vdW-DF2_prefactor_over_the_top_at_300_°C_per_s": "3.0e+13", "log10_rate_constant_per_s": {"rev-vdW-DF2": [2.1, 4.1, 5.6], "r²SCAN+rVV10": [1.0, 3.3, 4.8], "optB88-vdW": [1.7, 3.8, 5.3], "RPBE": [1.2, 3.4, 5.0], "range": [1.1, 0.8, 0.8], "range_without_RPBE": [1.1, 0.8, 0.8]}}}, "in_rev-vdW-DF2": {"apart": {"CH3C(O)CHCHC(CC)CC*": "C to 4 Ru (×2); C to 2 Ru (×2); C to 1 Ru (×4); O to 2 Ru", "CH2C(O)CHCHC(CC)CC*": "C to 4 Ru; C to 2 Ru (×2); C to 1 Ru (×4); C to 3 Ru; O to 2 Ru", "H*": "H to 3 Ru"}, "along_the_path": {"before": {"eV_against_the_top_on_the_structures_mesh": -0.26, "parting_C11–H13_Å": 1.1, "bonded": "C to 3 Ru; C to 2 Ru (×2); C to 1 Ru (×4); C to 4 Ru; O to 2 Ru"}, "top": {"eV_against_the_top_on_the_structures_mesh": 0.0, "parting_C11–H13_Å": 1.41, "bonded": "C to 3 Ru; C to 2 Ru (×3); C to 1 Ru (×4); C to 4 Ru; H to 1 Ru; O to 2 Ru"}, "after": {"eV_against_the_top_on_the_structures_mesh": -0.94, "parting_C11–H13_Å": 3.35, "bonded": "C to 4 Ru (×2); C to 2 Ru (×2); C to 1 Ru (×5); H to 3 Ru; O to 2 Ru"}}, "at_the_top": {"bonds_to_the_slab_Å": {"C1–Ru(s)": [1.98, 2.02, 2.42], "C2–Ru(s)": [2.15, 2.22], "C3–Ru(s)": [2.17], "C4–Ru(s)": [2.17, 2.25], "C5–Ru(s)": [2.04, 2.1, 2.24, 2.39], "C6–Ru(s)": [2.21], "C8–Ru(s)": [2.12], "C10–Ru(s)": [2.41, 2.52], "C11–Ru(s)": [2.31], "H13–Ru(s)": [1.74], "O15–Ru(s)": [2.18, 2.18]}, "own_bonds_Å": {"C1–C2": 1.37, "C2–C3": 1.47, "C3–C4": 1.48, "C4–C5": 1.39, "C3–C6": 1.48, "C6–C8": 1.45, "C8–C10": 1.45, "C10–C11": 1.47, "C10–O15": 1.37}, "bader_charge_e": -2.12, "bader_charges_e": {"C1": -0.41, "C2": -0.29, "C3": -0.03, "C4": -0.28, "C5": -0.47, "C6": -0.13, "C8": -0.1, "C10": 0.48, "C11": -0.11, "O15": -1.02}, "work_function_eV": {"clean": 5.2, "with_it": 4.78}, "d_band_centre_of_the_bonded_atoms_when_clean_eV": -1.38, "largest_move_of_a_slab_atom_Å": 0.14, "wavenumbers_cm-1": "792i 138 148 162 196 231 271 299 332 353 381 396 415 424 430 449 501 512 526 570 597 617 669 771 783 809 828 857 1001 1035 1083 1124 1156 1165 1240 1273 1295 1372 1380 1393 1631 2939 2975 3043 3049", "structure_Å": "C1 0.00 0.00 1.04; C2 1.07 -0.77 1.43; C3 2.43 -0.36 1.80; C4 2.83 1.03 1.49; C5 2.01 2.03 0.98; C6 3.40 -1.46 2.00; H7 4.42 -1.21 2.32; C8 2.85 -2.80 2.13; H9 1.80 -2.91 2.44; C10 3.55 -4.02 1.80; C11 4.95 -4.27 2.13; H12 5.11 -5.28 2.53; H13 6.07 -4.26 1.26; H14 5.39 -3.49 2.77; O15 2.74 -5.10 1.57; Ru(s) 0.44 -2.05 -0.17; Ru(s) -1.67 -0.36 0.04; Ru(s) 0.13 1.78 0.08; Ru(s) 2.18 0.03 -0.32; Ru(s) 3.95 2.09 -0.15; Ru(s) 1.89 3.84 0.06; Ru(s) 3.06 -2.44 0.05; Ru(s) 5.10 -4.14 -0.18; Ru(s) 3.32 -6.20 -0.22; Ru(s) 1.25 -4.55 0.07"}}, "notes": ["Whatever has over nine atoms other than H is in a wider cell than the rest. Each energy is taken against its own cell's clean slab."], "run_times": ["a search for a fragment's poses with the learned potential PET-MAD (111 atoms): 1,074 s on 16 vCPUs (AMD EPYC).", "a search for a step's saddles with the learned potential PET-MAD, 2 runs (111 atoms): 1,595 to 1,767 s each on 16 vCPUs (Intel Xeon).", "rev-vdW-DF2 search for a saddle and its ends in our DFT code, with the learned potential PET-MAD choosing the steps, 3 runs (111 atoms): 1,270 to 2,668 s each on 16 vCPUs (AMD EPYC, Intel Xeon).", "rev-vdW-DF2 relaxation of a slab in our DFT code (96 atoms): 107 s on 16 vCPUs (Intel Xeon).", "rev-vdW-DF2 single point on a slab in our DFT code, with a search for lower electronic states, 3 runs (96 to 111 atoms): 80 to 1,252 s each on 16 vCPUs (Intel Xeon).", "r²SCAN+rVV10 single point on a slab in our DFT code, with a search for lower electronic states, 2 runs (96 to 111 atoms): 329 to 357 s each on 16 vCPUs (AMD EPYC, Intel Xeon).", "optB88-vdW single point on a slab in our DFT code, with a search for lower electronic states, 2 runs (96 to 111 atoms): 49 to 196 s each on 16 vCPUs (AMD EPYC, Intel Xeon).", "RPBE single point on a slab in our DFT code, with a search for lower electronic states, 2 runs (96 to 111 atoms): 49 to 77 s each on 16 vCPUs (AMD EPYC).", "searches for saddles and their ends with a learned potential, and not DFT (111 atoms): 27 s on one shared H100.", "rev-vdW-DF2 force constants of an adsorbate by finite differences in our DFT code, 3 runs (111 atoms): 862 to 1,061 s each on 16 vCPUs (AMD EPYC)."]}